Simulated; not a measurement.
{"formula": "Sc2Cu2Zn", "space_group": "P4/mbm", "property": "relaxed structure and formation energy", "method": {"name": "r²SCAN", "program": "dft", "known_error": "On alloys and other crystals with few anions or none in our tests, it missed measured formation enthalpies by 0.05 eV per atom and volumes by 1.5% on average. Its competing phases and elements may have used any of our builds. Put on one zero, their energies agreed within 0.13 meV per atom in nine of ten, but about one magnetic run in fifty ended in another state."}, "notes": ["A learned potential took the relaxation's first steps, and DFT finished it. No distortion of lower symmetry was looked for, except any that an order of spins or orbitals brings, so the crystal may be unstable against one.", "The hull is built from a list of measured and predicted phases of these elements, in the same method. Most of those were relaxed by a learned potential and then loosely by DFT, which in a few left the potential's cell as it was.", "In our tests the cohesive energies of 22 transition metals missed by 0.4 eV per atom on average, and a compound carries its elements' errors in proportion.", "The states at the Fermi level are averaged over about 0.1 eV.", "The formation energy is relative to hcp Sc (ferromagnetic in r²SCAN, unlike the real metal; the moments lower that metal by about 40 meV per Sc atom), fcc Cu and hcp Zn.", "Our list of phases has no other structure of this formula, so none was compared."], "values": {"formation_energy_eV_per_atom": -0.269, "energy_above_hull_meV_per_atom": 41, "cohesive_energy_eV_per_atom": 3.73, "band_gap_eV": 0.0, "states_at_fermi_level_per_eV_per_atom": 0.8, "unenhanced_sommerfeld_coefficient_mJ_per_K2_per_mol_of_atoms": 1.88, "density_g_per_cm3": 5.58, "volume_Å3_per_atom": 16.79, "magnetic_order": "none", "dimensions_of_bonding": 3, "is_polar": false, "nearest_neighbours_Å": {"Cu–Cu": 2.47, "Sc–Cu": 2.63, "Cu–Zn": 2.76}, "neighbours": {"Sc": "6 Cu (2 at 2.63 and 4 at 2.72 Å), 4 Zn at 3.10 Å and 3 Sc (1 at 3.42 and 2 at 3.44 Å)", "Cu": "1 Cu at 2.47 Å, 6 Sc (2 at 2.63 and 4 at 2.72 Å) and 2 Zn at 2.76 Å", "Zn": "4 Cu at 2.76 Å and 8 Sc at 3.10 Å"}, "shortest_distances_of_other_pairs_Å": {"Zn–Zn": 3.44}, "lowest_mixture_of_other_formulas": [{"formula": "ScCuZn", "space_group": "P-62m", "share_of_atoms": 0.6, "formation_energy_eV_per_atom": -0.338, "structure_is_from": "OQMD"}, {"formula": "ScCu", "space_group": "Pm-3m", "share_of_atoms": 0.4, "formation_energy_eV_per_atom": -0.27, "structure_is_from": "the Materials Project"}], "energy_above_that_mixture_meV_per_atom": 41}, "structure": {"cell": {"a": 6.983, "c": 3.444}, "sites": [["Sc", "4g", 0.1731, 0.6731, 0], ["Cu", "4h", 0.3748, 0.8748, 0.5], ["Zn", "2b", 0, 0, 0.5]], "relaxed_in": "r²SCAN", "before_relaxation": {"source": "a calculated one from the Alexandria database", "space_group": "P4/mbm", "cell": {"a": 6.985, "c": 3.531}, "sites": [["Sc", "4g", 0.1735, 0.6735, 0], ["Cu", "4h", 0.3743, 0.8743, 0.5], ["Zn", "2b", 0, 0, 0.5]]}}, "notes_on_the_results": {"notes": ["No lower state came from starting with parallel or opposed spins."]}, "run_times": {"relaxation_and_ground_state": ["The learned potential PET-MAD, first guess at the structure, which DFT may not use (10 atoms): 10 s on 4 vCPUs (Intel Xeon).", "r²SCAN single point, 11 runs: from 8 s (10 atoms, 192 k-points, light settings) to 50 s (20 atoms, 96 k-points, spin-polarised, light settings) on 4 vCPUs (Intel Xeon), summing to 4.9 min.", "r²SCAN single point (20 atoms, 96 k-points, spin-polarised, light settings): 19 s on 16 vCPUs (Intel Xeon).", "r²SCAN relaxation (10 atoms, 216 k-points, 6 steps): 30 s on 4 vCPUs (Intel Xeon).", "r²SCAN relaxation (10 atoms, 504 k-points, 5 steps): 21 s on 16 vCPUs (Intel Xeon).", "r²SCAN single point with band energies (10 atoms, 252 k-points, bands at 148 k-points): 7 s on 16 vCPUs (Intel Xeon).", "Together these used 35 vCPU-minutes."]}}